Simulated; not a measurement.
{"formula": "RbNa2SbBr6", "space_group": "R3", "property": "Mössbauer parameters", "of": {"nucleus": "121Sb"}, "method": {"name": "r²SCAN+rVV10", "program": "dft", "known_error": "In our tests its isomer shifts missed 16 measured ones by 0.5 mm/s on average, and its quadrupole couplings missed 83 measured ones of various elements, three of them Sb's, by 10% in the median."}, "notes": ["The parameters are for atoms at rest. Velocities are for the γ ray of 37.13 keV. The coupling is eQVzz, for the ground level's tabulated quadrupole moment Q of −543 mb (Stone, IAEA, INDC(NDS)-0833, 2021).", "The isomer shift is against InSb, from the density at the nucleus by a straight line that is fitted to the measured shifts of 16 sites. In our tests that line put InSb itself at +0.47 mm/s, and not at zero. How well it ranks similar crystals hasn't been tested.", "Spin–orbit coupling is left out, which can move the gradients at and beside Sb. In our tests it moved some heavy elements' by next to nothing, and Bi's in Bi₂Se₃ by over half.", "The remaining notes are on the crystal's structure and ground state.", "The gap of a halide in r²SCAN+rVV10 is typically 25 to 35% too narrow, by our tests.", "With spin–orbit coupling a gap in r²SCAN+rVV10 is usually too narrow, so it needn't be nearer the real one than the gap without."], "values": {"sites": {"Sb": {"isomer_shift_mm_per_s": -9.59, "quadrupole_coupling_mm_per_s": 0.88, "Vzz_1e21_V_per_m2": -2.0, "asymmetry": 0, "Vzz_axis": "along c"}}}, "structure": {"cell": {"a": 7.512, "c": 20.288}, "sites": [["Rb", "3a", 0, 0, 0], ["Na", "3a", 0, 0, 0.199], ["Na", "3a", 0, 0, 0.7226], ["Sb", "3a", 0, 0, 0.5296], ["Br", "9b", 0.0065, 0.335, 0.1225], ["Br", "9b", 0.0944, 0.7434, 0.283]], "relaxed_in": "r²SCAN+rVV10", "starting_structure": "a calculated one from the Alexandria database"}, "ground_state": {"method": "r²SCAN+rVV10", "program": "dft", "energy_above_hull_meV_per_atom": 45, "magnetic_order": "none"}, "notes_on_the_results": {"notes": ["By Löwdin's projections, Sb's valence shell holds 1.96 s and 2.09 p electrons, of which the p orbital along the axis of Vzz holds 0.71 electrons, and the two across it 0.69 each on average. These counts move charge from anions to cations, so they compare only between sites with like neighbours, and to about 0.03 electron. In our tests an imbalance of under 0.2 electron followed the gradient poorly. In a few test crystals an s electron was worth about −19 mm/s of shift, and a p electron +1."]}, "run_times": {"this_property": ["r²SCAN+rVV10 single point with electric field gradients (10 atoms, 5×5×5 k-mesh): 50 s on 4 vCPUs (Intel Xeon).", "r²SCAN+rVV10 single point (10 atoms, 5×5×5 k-mesh): 55 s on 4 vCPUs (Intel Xeon).", "Together these used 7.0 vCPU-minutes."]}}